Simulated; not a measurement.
{"formula": "Ti2VSe4", "space_group": "Cm", "property": "band gap", "method": {"name": "HSE06, without phonons or spin–orbit coupling", "program": "dft", "known_error": "In our tests on 44 magnetic insulators of 3d metals, HSE06 missed the measured gap, mostly an edge of absorption, by 0.7 eV on average, and was usually too wide."}, "notes": ["Whether the gap is direct is judged in the zone of the magnetic cell, which is twice as large as the crystal's primitive cell and folds its bands.", "HSE06 can open a false gap in a magnetic chalcogenide, pnictide or intermetallic compound of V, Cr, Fe, Co or Ni that is really a metal, or make a real gap far too wide: in one of our tests three times the measured one.", "The remaining notes are on the crystal's structure and ground state.", "r²SCAN can choose the wrong magnetic order, or give one to a crystal that really has none."], "caution": "The crystal's structure or ground state is in some doubt; see the notes after the results.", "structure": {"cell": {"a": 13.542, "b": 3.634, "c": 6.432, "beta": 117.19}, "sites": [["Ti", "2a", 0, 0, 0], ["Ti", "2a", 0.2479, 0, 0.287], ["V", "2a", 0.5045, 0, 0.573], ["Se", "2a", 0.135, 0, 0.8359], ["Se", "2a", 0.3688, 0, 0.7449], ["Se", "2a", 0.6159, 0, 0.32], ["Se", "2a", 0.885, 0, 0.2592]], "relaxed_in": "r²SCAN", "starting_structure": "a calculated one from the Materials Project"}, "values": {"band_gap_eV": 0.87, "gap_type": "indirect", "least_direct_gap_eV": 1.23}, "ground_state": {"method": "r²SCAN", "program": "dft", "energy_above_hull_meV_per_atom": 34, "band_gap_eV": 0.05, "magnetic_order": "antiferromagnetic"}, "notes_on_the_results": {"notes": ["The remaining notes are on the crystal's structure and ground state.", "The crystal lies 34 meV per atom above another structure of this formula, one from the Materials Project in space group C2/m.", "In its magnetic order, a distortion strains the crystal by up to 0.4% and shifts atoms by up to 0.02 Å, which is averaged out in the structure that is given.", "Calculated moments can open a gap as narrow as this crystal's in one that is really a metal, as r²SCAN's do in TaSe₂, though a real gap may also be wider."]}, "run_times": {"this_property": ["HSE06 single point with band energies, 2 runs (14 atoms, 36 k-points, bands at 11 k-points, spin-polarised): 1.8 to 1.9 min each on 16 vCPUs (AMD EPYC).", "PBEsol+U single point, 2 runs (14 atoms, 8 k-points, spin-polarised): 6 to 8 s each on 4 vCPUs (AMD EPYC).", "PBEsol+U search for the lowest filling of the orbitals (14 atoms, 8 k-points, spin-polarised, light settings): 58 s on 4 vCPUs (AMD EPYC).", "Together these used 63 vCPU-minutes."]}}